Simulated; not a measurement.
{"material": "Ru(0001) on Ti-ended Ti₂AlC(0001) (211 MAX structure)", "family": "metal films on ceramics with which they would react", "design": {"metal": "Ru(0001)", "substrate": "Ti2AlC(0001):Ti"}, "interface": "Ru(0001) on Ti-ended Ti₂AlC(0001) (211 MAX structure)", "metal_structure": "hcp", "model": "A clean film on a clean face, at 0 K. It is strained to a common cell with at least six of its atoms to a layer, and never to a smaller one or a multiple of that, even where the two lattices match, so it usually meets the face at many different sites. The work of adhesion is the work to part them, or twice the metal's surface energy if that is less. The contact angle follows from it by the Young–Dupré equation.", "method": "r²SCAN+rVV10 with PAW at 450 eV, in the DFT code. The learned potential PET-MAD searched for the face's reconstruction and the film's placing, and DFT relaxed the lowest that it found, with the ceramic's lower half held and the film's outer layers rigid. There is no dipole correction. Each material's crystal and surface energy, and an insulator's band edges, were calculated once beforehand, and aren't among this design's timed runs.", "check_against_measurements": {"summary": "This method failed its check. On 45 pairs that would react, changes in the work of adhesion were 1.3 J/m² from those of liquid drops, mostly read at second hand, where 0.45 was allowed and predicting none gives 0.94. Under half of the large changes had the right sign. The drops' works were divided by 0.78, for temperature. A real drop lies on the products of its reaction, while this film lies on the unreacted crystal. The angle was not scored, and the height and any barrier are unchecked.", "properties": {}}, "warnings": ["This face's ending names its highest atoms, or an ionic crystal's highest cation, which needn't make up its whole outer plane."], "work_of_adhesion_J_per_m2": 5.66, "work_to_part_J_per_m2": 5.66, "work_to_part_before_sides_relax_J_per_m2": 5.88, "work_to_part_by_PET_MAD_J_per_m2": 4.98, "given_back_as_sides_relax_J_per_m2": {"film": 0.15, "ceramic": 0.07}, "contact_angle_degrees": 42, "metal_surface_energy_J_per_m2": 3.24, "ceramic_surface_energy_mean_of_both_faces_J_per_m2": 2.33, "first_layer_above_highest_ceramic_atom_angstrom": 2.27, "first_layer_to_nearest_ceramic_atom": {"Ru–Al": {"least_angstrom": 6.95, "mean_angstrom": 6.99, "film_atoms": 9, "film_atoms_near_the_least": 9, "near_means_within_angstrom": 0.35}, "Ru–Ti": {"least_angstrom": 2.43, "mean_angstrom": 2.58, "film_atoms": 9, "film_atoms_near_the_least": 9, "near_means_within_angstrom": 0.35}, "Ru–C": {"least_angstrom": 3.51, "mean_angstrom": 3.65, "film_atoms": 9, "film_atoms_near_the_least": 9, "near_means_within_angstrom": 0.35}}, "in_the_top_angstrom_of_a_cell_of_the_bare_face": "1 Ti", "area_angstrom2": 56.4, "film_principal_strains": [-0.0023, -0.0023], "angle_as_laid_between_film_shortest_in_plane_bond_and_face_shortest_repeat_degrees": 19.1, "k_mesh": [4, 4, 1], "crystals": ["Ti₂AlC is indexed in P63/mmc, with a = 3.049 Å, c = 13.687 Å, as DFT relaxed it. It started from the Materials Project's entry mp-12990, which PET-MAD relaxed first."], "structure_relaxed_by_PET_MAD": {"cell_angstrom": [[1.525, -7.923, 0.0], [7.624, -2.641, 0.0], [0.0, 0.0, 31.101]], "elements": ["Al", "Al", "Al", "Al", "Al", "Al", "Al", "Ti", "Ti", "Ti", "Ti", "Ti", "Ti", "Ti", "C", "C", "C", "C", "C", "C", "C", "Ti", "Ti", "Ti", "Ti", "Ti", "Ti", "Ti", "Al", "Al", "Al", "Al", "Al", "Al", "Al", "Ti", "Ti", "Ti", "Ti", "Ti", "Ti", "Ti", "C", "C", "C", "C", "C", "C", "C", "Ti", "Ti", "Ti", "Ti", "Ti", "Ti", "Ti", "Ru", "Ru", "Ru", "Ru", "Ru", "Ru", "Ru", "Ru", "Ru", "Ru", "Ru", "Ru", "Ru", "Ru", "Ru", "Ru", "Ru", "Ru", "Ru", "Ru", "Ru", "Ru", "Ru", "Ru", "Ru", "Ru", "Ru", "Ru", "Ru", "Ru", "Ru", "Ru", "Ru", "Ru", "Ru", "Ru"], "positions_angstrom": [[4.574, -6.162, 5.5], [1.524, -6.162, 5.5], [3.049, -3.521, 5.5], [7.623, -6.162, 5.5], [1.524, -0.88, 5.5], [6.098, -3.521, 5.5], [6.098, -8.803, 5.5], [6.098, -7.042, 7.73], [3.049, -7.042, 7.73], [4.574, -4.402, 7.73], [1.524, -4.402, 7.73], [3.049, -1.761, 7.73], [7.623, -4.402, 7.73], [7.623, -9.683, 7.73], [7.623, -7.923, 8.892], [4.574, -7.923, 8.892], [6.098, -5.282, 8.892], [3.049, -5.282, 8.892], [4.574, -2.641, 8.892], [1.524, -2.641, 8.892], [7.623, -2.641, 8.892], [4.574, -6.162, 10.03], [1.525, -6.162, 10.03], [3.049, -3.521, 10.03], [7.624, -6.162, 10.03], [1.525, -0.88, 10.03], [6.099, -3.521, 10.03], [6.099, -8.803, 10.03], [6.096, -7.047, 12.303], [3.05, -7.042, 12.307], [4.577, -4.399, 12.308], [1.531, -4.401, 12.303], [3.049, -1.765, 12.307], [7.62, -4.396, 12.304], [7.62, -9.682, 12.307], [4.584, -6.173, 14.58], [1.53, -6.159, 14.579], [3.062, -3.534, 14.59], [7.627, -6.166, 14.574], [1.518, -0.887, 14.578], [6.102, -3.511, 14.589], [6.089, -8.814, 14.587], [7.614, -7.915, 15.705], [4.566, -7.939, 15.726], [6.122, -5.284, 15.71], [3.07, -5.292, 15.731], [4.572, -2.647, 15.757], [1.52, -2.666, 15.71], [9.144, -10.551, 15.728], [6.091, -7.029, 16.916], [3.051, -7.05, 16.9], [4.631, -4.433, 16.902], [1.521, -4.435, 16.914], [2.999, -1.785, 16.904], [7.654, -4.394, 16.918], [7.614, -9.629, 16.905], [13.194, -14.684, 19.282], [10.733, -13.767, 19.192], [15.756, -15.636, 19.193], [12.85, -12.032, 19.263], [10.255, -11.202, 19.157], [15.329, -13.055, 19.259], [13.766, -17.339, 19.161], [11.222, -16.487, 19.162], [16.376, -18.266, 19.185], [14.787, -14.448, 21.347], [12.244, -13.517, 21.349], [9.697, -12.656, 21.319], [14.327, -11.783, 21.344], [11.748, -10.896, 21.318], [9.225, -10.02, 21.318], [15.313, -17.087, 21.32], [12.763, -16.197, 21.322], [10.24, -15.288, 21.319], [13.279, -14.718, 23.473], [10.738, -13.838, 23.473], [15.82, -15.598, 23.473], [12.771, -12.077, 23.473], [10.23, -11.197, 23.473], [15.312, -12.958, 23.473], [13.787, -17.359, 23.473], [11.246, -16.479, 23.473], [16.328, -18.239, 23.473], [14.804, -14.425, 25.601], [12.262, -13.544, 25.601], [9.721, -12.664, 25.601], [14.295, -11.784, 25.601], [11.754, -10.903, 25.601], [9.213, -10.023, 25.601], [15.312, -17.066, 25.601], [12.771, -16.185, 25.601], [10.23, -15.305, 25.601]]}, "structure_relaxed_by_DFT": {"cell_angstrom": [[1.525, -7.923, 0.0], [7.624, -2.641, 0.0], [0.0, 0.0, 31.101]], "elements": ["Al", "Al", "Al", "Al", "Al", "Al", "Al", "Ti", "Ti", "Ti", "Ti", "Ti", "Ti", "Ti", "C", "C", "C", "C", "C", "C", "C", "Ti", "Ti", "Ti", "Ti", "Ti", "Ti", "Ti", "Al", "Al", "Al", "Al", "Al", "Al", "Al", "Ti", "Ti", "Ti", "Ti", "Ti", "Ti", "Ti", "C", "C", "C", "C", "C", "C", "C", "Ti", "Ti", "Ti", "Ti", "Ti", "Ti", "Ti", "Ru", "Ru", "Ru", "Ru", "Ru", "Ru", "Ru", "Ru", "Ru", "Ru", "Ru", "Ru", "Ru", "Ru", "Ru", "Ru", "Ru", "Ru", "Ru", "Ru", "Ru", "Ru", "Ru", "Ru", "Ru", "Ru", "Ru", "Ru", "Ru", "Ru", "Ru", "Ru", "Ru", "Ru", "Ru", "Ru"], "positions_angstrom": [[4.574, -6.162, 5.5], [1.524, -6.162, 5.5], [3.049, -3.521, 5.5], [7.623, -6.162, 5.5], [1.524, -0.88, 5.5], [6.098, -3.521, 5.5], [6.098, -8.803, 5.5], [6.098, -7.042, 7.73], [3.049, -7.042, 7.73], [4.574, -4.402, 7.73], [1.524, -4.402, 7.73], [3.049, -1.761, 7.73], [7.623, -4.402, 7.73], [7.623, -9.683, 7.73], [7.623, -7.923, 8.892], [4.574, -7.923, 8.892], [6.098, -5.282, 8.892], [3.049, -5.282, 8.892], [4.574, -2.641, 8.892], [1.524, -2.641, 8.892], [7.623, -2.641, 8.892], [4.574, -6.162, 10.03], [1.525, -6.162, 10.03], [3.049, -3.521, 10.03], [7.624, -6.162, 10.03], [1.525, -0.88, 10.03], [6.099, -3.521, 10.03], [6.099, -8.803, 10.03], [6.098, -7.051, 12.308], [3.052, -7.043, 12.311], [4.578, -4.401, 12.314], [1.535, -4.401, 12.309], [3.05, -1.764, 12.313], [7.619, -4.394, 12.309], [7.623, -9.683, 12.313], [4.584, -6.174, 14.583], [1.534, -6.157, 14.582], [3.065, -3.53, 14.594], [7.628, -6.164, 14.578], [1.517, -0.883, 14.582], [6.102, -3.51, 14.594], [6.09, -8.814, 14.591], [7.613, -7.909, 15.701], [4.566, -7.937, 15.725], [6.129, -5.28, 15.707], [3.073, -5.29, 15.728], [4.574, -2.644, 15.752], [1.52, -2.668, 15.707], [9.146, -10.546, 15.727], [6.082, -7.038, 16.92], [3.054, -7.047, 16.907], [4.645, -4.434, 16.911], [1.532, -4.439, 16.919], [2.994, -1.795, 16.911], [7.655, -4.382, 16.921], [7.613, -9.619, 16.913], [13.194, -14.685, 19.248], [10.739, -13.769, 19.181], [15.761, -15.622, 19.18], [12.832, -12.023, 19.233], [10.257, -11.19, 19.169], [15.331, -13.044, 19.228], [13.755, -17.328, 19.162], [11.219, -16.499, 19.163], [16.365, -18.263, 19.181], [14.793, -14.426, 21.348], [12.254, -13.537, 21.351], [9.701, -12.663, 21.324], [14.295, -11.782, 21.348], [11.744, -10.899, 21.322], [9.208, -10.017, 21.323], [15.314, -17.074, 21.324], [12.767, -16.188, 21.326], [10.23, -15.29, 21.323], [13.275, -14.718, 23.424], [10.734, -13.838, 23.424], [15.816, -15.598, 23.424], [12.767, -12.077, 23.424], [10.226, -11.197, 23.424], [15.308, -12.957, 23.424], [13.783, -17.359, 23.424], [11.242, -16.478, 23.424], [16.324, -18.239, 23.424], [14.8, -14.424, 25.552], [12.258, -13.544, 25.552], [9.717, -12.664, 25.552], [14.291, -11.783, 25.552], [11.75, -10.903, 25.552], [9.209, -10.023, 25.552], [15.308, -17.065, 25.552], [12.767, -16.185, 25.552], [10.226, -15.305, 25.552]]}, "notes_on_the_results": {"warnings": ["The ceramic itself would cleave for less than the work of adhesion, at 4.66 J/m².", "By PET-MAD's energies of known phases, these two would react, by 0.38 eV an atom. This is their contact before any new phase has grown."]}, "run_times": ["search of a film's placings with PET-MAD (92 atoms): 38 s on 16 vCPUs (AMD EPYC).", "r²SCAN+rVV10 relaxation of a slab, 5 runs (36 to 92 atoms): 60 to 521 s each on 16 vCPUs (AMD EPYC, Intel Xeon)."]}